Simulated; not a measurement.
{"formula": "V4InC2P", "space_group": "P-6m2", "property": "relaxed structure and formation energy", "method": {"name": "r²SCAN", "program": "dft", "known_error": "On alloys and other crystals with few anions or none in our tests, it missed measured formation enthalpies by 0.05 eV per atom and volumes by 1.5% on average. Its competing phases and elements may have used any of our builds. Put on one zero, their energies agreed within 0.13 meV per atom in nine of ten, but about one magnetic run in fifty ended in another state."}, "notes": ["A learned potential took the relaxation's first steps, and DFT finished it. No distortion of lower symmetry was looked for, except any that an order of spins or orbitals brings, so the crystal may be unstable against one.", "The hull is built from a list of measured and predicted phases of these elements, in the same method. Most of those were relaxed by a learned potential and then loosely by DFT, which in a few left the potential's cell as it was.", "In our tests the cohesive energies of 22 transition metals missed by 0.4 eV per atom on average, and a compound carries its elements' errors in proportion.", "The states at the Fermi level are averaged over about 0.1 eV.", "A label such as V1 counts that element's sites, in the structure's order.", "Our list of phases has no other structure of this formula, so none was compared."], "structure": {"cell": {"a": 3.03, "c": 12.197}, "sites": [["V", "2g", 0, 0, 0.3665], ["V", "2h", "1/3", "2/3", 0.1912], ["In", "1a", 0, 0, 0], ["C", "2i", "2/3", "1/3", 0.273], ["P", "1d", "1/3", "2/3", 0.5]], "relaxed_in": "r²SCAN", "before_relaxation": {"source": "a calculated one from the Open Quantum Materials Database", "space_group": "P-6m2", "cell": {"a": 3.036, "c": 12.275}, "sites": [["V", "2g", 0, 0, 0.3662], ["V", "2h", "1/3", "2/3", 0.1915], ["In", "1a", 0, 0, 0], ["C", "2i", "2/3", "1/3", 0.2735], ["P", "1d", "1/3", "2/3", 0.5]]}}, "values": {"formation_energy_eV_per_atom": -0.627, "energy_above_hull_meV_per_atom": 40, "cohesive_energy_eV_per_atom": 5.59, "band_gap_eV": 0.0, "states_at_fermi_level_per_eV_per_atom": 0.56, "unenhanced_sommerfeld_coefficient_mJ_per_K2_per_mol_of_atoms": 1.33, "density_g_per_cm3": 6.4, "volume_Å3_per_atom": 12.12, "magnetic_order": "none", "dimensions_of_bonding": 3, "is_polar": false, "nearest_neighbours_Å": {"V–C": 2.01, "V–P": 2.39, "V–In": 2.92}, "neighbours": {"V1": "3 C at 2.09 Å, 3 P at 2.39 Å and 10 V (3 at 2.76, 6 at 3.03 and 1 at 3.26 Å) [VC₃P₃ octahedron, angles 79 to 94°]", "V2": "3 C at 2.01 Å, 9 V (3 at 2.76 and 6 at 3.03 Å) and 3 In at 2.92 Å", "In": "6 V at 2.92 Å and 6 In at 3.03 Å [anticuboctahedron]", "C": "6 V (3 at 2.01 and 3 at 2.09 Å)", "P": "6 V at 2.39 Å"}, "lowest_mixture_of_other_formulas": [{"formula": "V6C5", "space_group": "P3_112", "share_of_atoms": 0.458, "formation_energy_eV_per_atom": -0.662, "structure_is_from": "the Materials Project"}, {"formula": "V18C2P9", "space_group": "Pmma", "share_of_atoms": 0.242, "formation_energy_eV_per_atom": -0.889, "structure_is_from": "the Materials Project"}, {"formula": "V4CP2", "space_group": "P-62m", "share_of_atoms": 0.175, "formation_energy_eV_per_atom": -0.853, "structure_is_from": "the Materials Project"}, {"formula": "In", "share_of_atoms": 0.125}], "energy_above_that_mixture_meV_per_atom": 40}, "notes_on_the_results": {"notes": ["Through its 3 C and 3 P, V1 shares a face with 1 V, edges with 9 V, and corners with 9 V (V–C/P–V 137 to 177°). Through its 3 C, V2 shares edges with 3 V, and corners with 9 V (V–C–V 98 to 177°). That count leaves out In.", "The formation energy is relative to bcc V, tetragonal In, graphite and black P (measured enthalpies usually start from red P or else from white P, which lies higher).", "No lower state came from starting with parallel or opposed spins."]}, "run_times": {"relaxation_and_ground_state": ["The learned potential PET-OMat, first guess at the structure, which DFT may not use (8 atoms): 10 s on 4 vCPUs (Intel Xeon).", "r²SCAN single point, 12 runs: from 9 s (8 atoms, 432 k-points, light settings) to 37 s (16 atoms, 288 k-points, spin-polarised, light settings) on 4 vCPUs (AMD EPYC), summing to 3.5 min.", "r²SCAN single point, 4 runs (16 atoms, spin-polarised, light settings): from 13 s (216 k-points) to 21 s (288 k-points) on 16 vCPUs (AMD EPYC), summing to 65 s.", "r²SCAN relaxation (8 atoms, 432 k-points, 5 steps): 17 s on 4 vCPUs (AMD EPYC).", "r²SCAN single point with band energies (8 atoms, 676 k-points, bands at 216 k-points): 21 s on 4 vCPUs (AMD EPYC).", "Together these used 35 vCPU-minutes."]}}